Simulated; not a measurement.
{"formula": "SrAl2H2", "space_group": "P-3m1", "property": "orbital make-up of the electronic states", "method": {"name": "r²SCAN, with Löwdin's projections of the states", "program": "our DFT code", "known_error": "In our tests on 61 crystals, our DFT code and VASP agreed within 0.05 eV on a centre and 1 point on a share nine times in ten, but another choice of orbitals often changes a share by 10 to 60% of itself, and typically moves a centre by 0.1 eV, or by 0.3 for an early metal's d and 0.7 for a metal's p."}, "notes": ["Our DFT code projects the states on free atoms' orbitals, made orthogonal by Löwdin's method, and our own script averages over energy, so counts and shares are approximate.", "A shell's centre is the mean energy of the middle 80% of its filled states, over all its element's atoms, and its marks are the means around their 10% and 90% points. Its count includes its share of the bonds, so a formally empty shell has one too.", "Energies are from the Fermi level, and states are counted down to −12 eV, or −17 for Al 3p. A shell may have gaps between its marks, so its centre is a mean and needn't be a level. Weight in a distant band can pull a mark far out, and the centre too.", "Densities of states are of both spins, and are converged to about 5%, except beside narrow peaks and in dips. Those at the Fermi level are averaged over about 0.1 eV, so beside a steep edge they take in its tail.", "The rest of the states lies in shells that aren't named, such as most elements' outer s, or in no orbital, as between the atoms. Most metals' empty p shells aren't projected on, so their neighbours' counts and shares take in part of that weight.", "The empty d shell of Sr is projected on for the shares, and not for the counts.", "The d shell of Sr is wide enough to take in part of the neighbours' states, so its weight at the Fermi level can be too high."], "values": {"filled_shells": {"Al 3p": {"electrons_per_atom": 2.5, "centre_eV": -2.91, "lower_mark_eV": -6.6, "upper_mark_eV": -1.0}, "H 1s": {"electrons_per_atom": 1.3, "centre_eV": -5.31, "lower_mark_eV": -7.7, "upper_mark_eV": -2.9}}, "states_at_the_fermi_level_per_eV_per_atom": 0.047, "mean_states_per_eV_per_atom_in_ranges_from_the_fermi_level": {"−1.5 to 0 eV": 0.17, "−0.3 to 0 eV": 0.034, "0 to 0.3 eV": 0.054, "0 to 1.5 eV": 0.16}, "shares_at_the_fermi_level_percent": {"Al 3p": 56, "Sr 4d": 37, "H 1s": 2, "the rest": 5}, "states_at_the_fermi_level_per_eV_per_atom_of_its_element": {"Sr 4d": 0.088, "Al 3p": 0.067, "H 1s": 0.002}}, "structure": {"cell": {"a": 4.52, "c": 4.77}, "sites": [["Sr", "1a", 0, 0, 0], ["Al", "2d", "1/3", "2/3", 0.4592], ["H", "2d", "1/3", "2/3", 0.1031]], "relaxed_in": "r²SCAN", "starting_structure": "a measured one, of the deuterated compound, from the Crystallography Open Database"}, "ground_state": {"method": "r²SCAN", "program": "our DFT code", "energy_above_hull_meV_per_atom": 29, "magnetic_order": "none"}, "notes_on_the_results": {"notes": ["Within 1.5 eV of the Fermi level the density of states, per eV and atom and averaged over about 0.1 eV, is highest (0.36) at −1.45 eV. Within 1.5 eV of the Fermi level it is lowest (0.031) at −0.15 eV."]}, "run_times": {"this_property": ["Our DFT code, r²SCAN single point with density of states, 2 runs (5 atoms, 648 k-points, 4,046-point k-mesh for the density of states): 16 s each on 4 vCPUs (AMD EPYC).", "Of these, the runs added for the analysis of the shells (methods run: r²SCAN) used 64 vCPU-seconds.", "Of these, the runs added for the analysis of the Fermi level (methods run: r²SCAN) used 64 vCPU-seconds.", "A calculation may also rest on runs that weren't added for it."]}}